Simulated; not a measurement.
{"formula": "Sr3Tl2Pb", "space_group": "Cmmm", "property": "electric field gradients and quadrupole couplings", "method": {"name": "r²SCAN", "program": "dft", "known_error": "In our tests on 74 crystals, 83 quadrupole couplings of various elements lay typically 10% from the measured ones, and within 25% four times in five, though small ones can be far off."}, "notes": ["The gradients are for atoms at rest. Vzz is the tensor's principal value of largest size. A coupling is the size of eQVzz/h, for the isotope's tabulated quadrupole moment Q (Stone, IAEA, INDC(NDS)-0833, 2021). A site's number counts its element's sites in the structure's order.", "Spin–orbit coupling is left out, which can move the gradients at and beside Tl and Pb. In our tests it moved some heavy elements' by next to nothing, and Bi's in Bi₂Se₃ by over half.", "We haven't compared a gradient at Tl and Pb with measurement, so the known error doesn't cover it."], "caution": "Some of these results are doubtful; see the notes after them.", "structure": {"cell": {"a": 5.805, "b": 17.584, "c": 3.989}, "sites": [["Sr", "2a", 0, 0, 0], ["Sr", "4i", 0, 0.336, 0], ["Tl", "4j", 0, 0.175, 0.5], ["Pb", "2c", 0.5, 0, 0.5]], "relaxed_in": "r²SCAN", "starting_structure": "a calculated one from the Alexandria database"}, "values": {"sites": {"Sr1": {"Vzz_1e21_V_per_m2": -2.45, "asymmetry": 0.31, "Vzz_axis": "along a", "isotope": "87Sr", "quadrupole_coupling_size_MHz": 18.0, "highest_NQR_line_MHz": 2.98}, "Sr2": {"Vzz_1e21_V_per_m2": -1.1, "asymmetry": 0.02, "Vzz_axis": "along b", "isotope": "87Sr", "quadrupole_coupling_size_MHz": 8.09, "highest_NQR_line_MHz": 1.35}, "Tl": {"Vzz_1e21_V_per_m2": 2.23, "asymmetry": 0.86}, "Pb": {"Vzz_1e21_V_per_m2": 22.0, "asymmetry": 0.06}}}, "ground_state": {"method": "r²SCAN", "program": "dft", "energy_above_hull_meV_per_atom": 22, "magnetic_order": "none"}, "notes_on_the_results": {"notes": ["At Tl and Pb, a coarser mesh of k-points may change the gradient by up to a quarter, or by 0.04 × 10²¹ V/m² where it is small.", "Where the asymmetry is near 1, Vzz's sign and axis say little."]}, "run_times": {"this_property": ["r²SCAN single point with electric field gradients, 2 runs (6 atoms): 9 s (936 k-points) and 19 s (1,950 k-points) on 16 vCPUs (Intel Xeon)."]}}